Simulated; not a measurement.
{"formula": "GeSe", "space_group": "P6_3mc", "property": "refractive index and optical absorption", "method": {"name": "r²SCAN+rVV10 by independent particles, moved to HSE06's gap, without excitons, local fields, phonons or spin–orbit coupling", "program": "dft", "known_error": "In our tests on 54 crystals with direct gaps over 1.2 eV, it missed the refractive index measured below the gap by 3% on average, while Abbe numbers were about a quarter too high, and absorption near the edge was often only half the measured."}, "notes": ["Local fields would lower the index and the absorption most for light polarised perpendicular to its layers. In our tests on four layered semiconductors, that index less the one within the layers was 0.2 to 0.6 too high, so a large birefringence may be half the real one, and a small one many times too small or of the wrong sign."], "caution": "The crystal's structure or ground state is in some doubt; see the notes after the results.", "values": {"refractive_index_at_long_wavelengths": 4.12, "electronic_permittivity": 17.0, "refractive_index_at_589_nm": 4.26, "refractive_index_at_589_nm_by_polarisation": {"across c": 4.27, "along c": 4.42}, "birefringence_at_long_wavelengths": 0.777, "birefringence_at_589_nm": 0.151, "abbe_number": null, "onset_of_direct_absorption_at_1_per_μm_eV": 0.83, "onset_above_band_gap_eV": 0.61, "onset_of_direct_absorption_at_10_per_μm_eV": 1.27, "direct_absorption_at_589_nm_per_μm": 31, "efficiency_of_an_ideal_solar_cell_0.5_μm_thick_by_direct_absorption_percent": 1.4}, "measured": ["Measured on GeSe (Pnma): refractive index 4.25 (at 589 nm)."], "structure": {"cell": {"a": 3.753, "c": 15.551}, "sites": [["Ge", "2a", 0, 0, 0], ["Ge", "2b", "1/3", "2/3", 0.1247], ["Se", "2b", "1/3", "2/3", 0.414], ["Se", "2b", "1/3", "2/3", 0.7108]], "relaxed_in": "r²SCAN+rVV10", "starting_structure": "a calculated one from the Open Quantum Materials Database"}, "ground_state": {"method": "r²SCAN+rVV10", "program": "dft", "energy_above_hull_meV_per_atom": 0, "magnetic_order": "none"}, "notes_on_the_results": {"notes": ["Every transition is moved up by 0.12 eV, which makes the least direct gap 0.41 eV, as in HSE06. The band gap in HSE06 is 0.22 eV, and without phonons nothing is absorbed between the two.", "The transition across r²SCAN+rVV10's least direct gap, at Γ, is weak: its Kane energy 2|p|²/m is 0.24 eV, as a mean over polarisations (0.00 across c and 0.72 along c). The first transition at that point whose mean Kane energy is 1 eV or more lies 0.83 eV higher.", "Direct absorption that is under 1 per μm, but can still matter in a thick piece, begins at the least direct gap of 0.41 eV.", "Some polarisation reaches 1 per μm at 0.50 eV, and at 0.87 eV all of them do, a spread of 0.38 eV. By axis, it is first reached at 0.87 eV across c and 0.50 eV along c.", "Up to 7 eV, the mean ε₂, smoothed, has peaks of 21 at 3.3 eV and 21 at 4.4 eV.", "Light of 589 nm lies above the direct gap, so the index there is the real part of a complex one, which we haven't tested and which can change fast with the wavelength. The mean index doesn't rise from 656 nm to 486, where it is 4.41 and 4.06, so it has no Abbe number.", "Sunlight (AM1.5G) offers 69.0 mA/cm² above the band gap of 0.22 eV, of which a film 500 nm thick on a mirror, with no reflection at its front, absorbs 57.6 by direct transitions. With only the radiative loss of a perfect absorber with that gap, a film's efficiency would be 1.4%.", "The onsets share the error of HSE06's gap. In our tests on 27 semiconductors to which it gave under 1 eV, HSE06 missed the measured gap by 0.2 eV on average.", "The remaining notes are on the crystal's structure and ground state.", "In r²SCAN+rVV10, a gap as narrow as this crystal's is often half the real one, or less."]}, "run_times": {"this_property": ["HSE06 single point with band energies, 2 runs (8 atoms, 98 k-points): 34 s (bands at 3 k-points) and 36 s (bands at 5 k-points) on 16 vCPUs (AMD EPYC).", "r²SCAN+rVV10 single point with independent-particle optics, 2 runs (8 atoms, 300 k-points): 25 s (1 k-point for the optics, 11 empty bands) and 5.3 min (36 empty bands) on 4 vCPUs (AMD EPYC).", "Together these used 42 vCPU-minutes."]}}